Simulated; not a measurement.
{"formula": "GaAlSb2", "space_group": "P-4m2", "property": "a dopant's or impurity's charge states, levels and formation energy", "of": {"defect": "F on Sb's site"}, "series": ["Guests on Sb's site in GaAlSb2 (P-4m2)", "F on Sb's site in different crystals"], "results": {"r²SCAN+rVV10": {"method": {"name": "r²SCAN+rVV10 supercell at one k-point, searched from several starting structures in PBEsol, corrected for its size, and set against HSE06's band edges, with the energies of the states that are stable or nearly so from a larger supercell of 96 atoms at four k-points", "program": "VASP 6.6.1 for the supercells and the alignment of the band edges, and our DFT code for the host's permittivities, gap in HSE06 and competing phases, with our own scripts for the search, the relaxations and the size correction", "known_error": "As it's run here, against 16 measured levels of s and p elements on a site (12 in Si or Ge), this method was 0.09 eV off on average, or 7% of the gap (34% at worst), where guessing mid-gap is 31% off. That passed our mark. It gave no value for 2 more. The tests of the method as it's run here weren't blind: the calculation, and our rules for which values count, were refined after results on those cases had been seen, though nothing was fitted to them. Formation energies were checked only for 8 interstitial 3d metals in Si, and were 0.43 eV (16%) from measured ones on average, and mostly too low.", "formation_energies": "They are VASP's, all raised by 0.09 eV, which is our DFT code's difference from it on single points at a charge of 0, each with its own elements. That is because VASP's PAW files here are lighter."}, "values": {"host_band_gap_in_HSE06_eV": 1.09, "stable_charges": null, "transition_levels": [{"charges": "+2/0", "above_valence_band_eV": 0.26, "below_conduction_band_eV": 0.83}, {"charges": "0/-1", "above_valence_band_eV": null, "below_conduction_band_eV": null}, {"charges": "-1/-2", "above_valence_band_eV": null, "below_conduction_band_eV": null}], "formation_energy_with_fermi_level_at_valence_band_top_eV": {"+2": 2.43, "+1": 2.76, "0": 2.94, "-1": null, "-2": 4.37, "-3": 6.22}, "formation_energy_with_fermi_level_in_mid_gap_eV": null, "growth_for_these_energies": {"favours_the_defect": "most", "chemical_potentials_from_elements_at_0_K_eV": {"F": -5.2, "Sb": -0.41}, "in_equilibrium_with": ["elemental Ga", "solid GaSb from the Materials Project", "solid AlSb from the Materials Project", "solid AlF₃ from the Materials Project"]}, "unpaired_electrons": {"+2": 0, "0": 0, "-1": 1, "-2": 0}}, "bader_charges": {"method": "Bader's partition of r²SCAN+rVV10's density in our DFT code, on VASP's structures and spins, in units of e. They are usually much smaller than formal charges.", "by_the_cell's_charge": {"+2": {"guest": -0.98, "atom_that_it_replaces": -1.12, "nearest_neighbours": [{"element": "Al", "count": 2, "mean_charge": 1.98, "in_the_perfect_crystal": 1.84}]}, "0": {"guest": -1.01, "atom_that_it_replaces": -1.12, "nearest_neighbours": [{"element": "Al", "count": 2, "mean_charge": 1.95, "in_the_perfect_crystal": 1.84}]}, "−2": {"guest": -1.0, "atom_that_it_replaces": -1.12, "nearest_neighbours": [{"element": "Al", "count": 2, "mean_charge": 1.86, "in_the_perfect_crystal": 1.84}]}}}, "second_code": {"method": "Our DFT code repeated the stable states in r²SCAN+rVV10 as single points on VASP's structures and spins, with its own PAW files and its own energies of the elements. It then searched each for a lower electronic state, with the spin free and the atoms held. The structures, the band edges, any change in a larger supercell and any hydrogen-like estimate are taken from the first calculation, so those aren't checked.", "levels_above_valence_band": {"(+2/0)": {"VASP_eV": 0.26, "dft_eV": 0.29, "difference_as_percent_of_the_gap": 3.0}}, "search_by_charge": {"+2": "It found no state more than 0.05 eV lower.", "0": "It found no state more than 0.05 eV lower.", "−2": "It found no state more than 0.05 eV lower."}}}, "HSE06": {"method": {"name": "HSE06 supercell at one k-point, with the atoms relaxed from where r²SCAN+rVV10 left them after a search in PBEsol, and corrected for its size, with r²SCAN+rVV10's changes of energy in a larger supercell of 96 atoms at four k-points", "program": "Our DFT code, after the semilocal runs in VASP 6.6.1, with our own scripts for the search, the relaxations and the size correction", "known_error": "As it's run here, against 18 measured levels of s and p elements on a site (13 in Si or Ge), this method was 0.08 eV off on average, or 9% of the gap (36% at worst), and mostly too high, where guessing mid-gap is 32% off. That passed our mark. The tests of the method as it's run here weren't blind: the calculation, and our rules for which values count, were refined after results on those cases had been seen, though nothing was fitted to them."}, "values": {"host_band_gap_eV": 1.09, "stable_charges": null, "transition_levels": [{"charges": "+2/0", "above_valence_band_eV": 0.33, "below_conduction_band_eV": 0.76}, {"charges": "0/-2", "above_valence_band_eV": null, "below_conduction_band_eV": null}]}}, "DD-RSH-CAM": {"method": {"name": "DD-RSH-CAM supercell at one k-point, with the atoms relaxed from where r²SCAN+rVV10 left them after a search in PBEsol, and corrected for its size, with r²SCAN+rVV10's changes of energy in a larger supercell of 96 atoms at four k-points", "program": "Our DFT code, after the semilocal runs in VASP 6.6.1, with our own scripts for the search, the relaxations and the size correction", "known_error": "As it's run here, against 16 measured levels of s and p elements on a site (13 in Si or Ge), this method was 0.10 eV off on average, or 10% of the gap (42% at worst), and mostly too high, where guessing mid-gap is 31% off. That passed our mark. It gave no value for 2 more. The tests of the method as it's run here weren't blind: the calculation, and our rules for which values count, were refined after results on those cases had been seen, though nothing was fitted to them."}, "values": {"host_band_gap_eV": 1.16, "stable_charges": null, "transition_levels": [{"charges": "+2/0", "above_valence_band_eV": 0.24, "below_conduction_band_eV": 0.92}, {"charges": "0/-2", "above_valence_band_eV": null, "below_conduction_band_eV": null}]}}}, "agreement": "This defect has no settled list of stable charges in r²SCAN+rVV10, HSE06 or DD-RSH-CAM, so the functionals aren't compared on those, or on whether it has donor or acceptor levels. The one level that can be compared is (+2/0): r²SCAN+rVV10, HSE06 and DD-RSH-CAM put it 24%, 30% and 21% of the way up their gaps, and differ by 9% of the gap. Levels that aren't settled in r²SCAN+rVV10, HSE06 and DD-RSH-CAM are left out of this comparison, and may differ more. These results aren't independent: the hybrids start from r²SCAN+rVV10's structures and spins, or from each other's, and try no other charge, and r²SCAN+rVV10 takes HSE06's band edges.", "explaining_quantities": {"about": "These are for the first supercell, and the charges that came out stable, except those whose energy is only an estimate. Each functional relaxes from the last one's structure, and stops once it's predicted to gain under 8 meV more (16 in r²SCAN, after its first step), so distances may be a few hundredths of an Å off its own minimum, or still the last one's. One k-point can split bonds that should be equal, by as much as 6% for a soft centre in a narrow gap, and so a splitting of that size doesn't show a real distortion. A guest's move off its site may be false too. Orbitals are Kohn–Sham ones at the supercell's one k-point, which misses the band edges, and count from that functional's own valence-band top with no correction for the cell's charge, so they aren't transition levels. The nearest atoms needn't all be bonded.", "host_band_edges_on_r²SCAN+rVV10's_structure_with_the_mean_potentials_aligned": {"r²SCAN+rVV10": {"valence_band_top_eV": 0.0, "conduction_band_bottom_eV": 0.73}, "HSE06": {"valence_band_top_eV": -0.23, "conduction_band_bottom_eV": 0.86}}, "host_static_permittivity_in_r²SCAN_principal_values": [13.6, 13.6, 13.6], "r²SCAN+rVV10": {"moments_and_shares": "within VASP's atomic spheres", "nearest_atoms_of_the_replaced_atom_Å": {"Ga": [2.65, 2.65], "Al": [2.66, 2.66]}, "by_charge": {"+2": {"is_settled": false, "no_atom_moved_in_this_functional": true, "nearest_atoms_Å": {"Al": [1.9, 1.91], "Sb": [3.62, 3.63]}, "guest_off_its_site_Å": 1.14, "largest_move_of_a_host_atom_Å": 0.62, "the_cell's_moment_μB": 0, "highest_filled_orbital": {"eV": -0.33, "percent_on_the_guest": 0}, "lowest_empty_orbital": {"eV": 0.74, "percent_on_the_guest": 2}}, "0": {"is_settled": false, "nearest_atoms_Å": {"Al": [1.88, 1.88], "Ga": [3.33, 3.38]}, "guest_off_its_site_Å": 1.43, "largest_move_of_a_host_atom_Å": 0.57, "the_cell's_moment_μB": 0, "highest_filled_orbital": {"eV": -0.27, "percent_on_the_guest": 0}, "lowest_empty_orbital": {"eV": 0.83, "percent_on_the_guest": 0}}, "-2": {"is_settled": false, "nearest_atoms_Å": {"Al": [1.79, 1.9], "Ga": [3.19, 3.24]}, "guest_off_its_site_Å": 1.39, "largest_move_of_a_host_atom_Å": 1.41, "the_cell's_moment_μB": 0, "highest_filled_orbital": {"eV": 0.28, "percent_on_the_guest": 0}, "lowest_empty_orbital": {"eV": 1.2, "percent_on_the_guest": 1}}}}, "HSE06": {"moments_and_shares": "Hirshfeld's and Voronoi's, in our DFT code", "nearest_atoms_of_the_replaced_atom_Å": {"Ga": [2.65, 2.65], "Al": [2.66, 2.66]}, "by_charge": {"+2": {"is_settled": false, "no_atom_moved_in_this_functional": true, "nearest_atoms_Å": {"Al": [1.89, 1.91], "Sb": [3.61, 3.62]}, "guest_off_its_site_Å": 1.14, "largest_move_of_a_host_atom_Å": 0.62, "the_cell's_moment_μB": 0, "highest_filled_orbital": {"eV": -0.36, "percent_on_the_guest": 0}, "lowest_empty_orbital": {"eV": 1.16, "percent_on_the_guest": 7}}, "0": {"is_settled": false, "nearest_atoms_Å": {"Al": [1.88, 1.88], "Ga": [3.36, 3.4]}, "guest_off_its_site_Å": 1.43, "largest_move_of_a_host_atom_Å": 0.57, "the_cell's_moment_μB": 0, "highest_filled_orbital": {"eV": -0.29, "percent_on_the_guest": 0}, "lowest_empty_orbital": {"eV": 1.19, "percent_on_the_guest": 1}}, "-2": {"is_settled": false, "nearest_atoms_Å": {"Al": [1.78, 1.9], "Ga": [3.21, 3.25]}, "guest_off_its_site_Å": 1.39, "largest_move_of_a_host_atom_Å": 1.43, "the_cell's_moment_μB": 0, "highest_filled_orbital": {"eV": 0.27, "percent_on_the_guest": 1}, "lowest_empty_orbital": {"eV": 1.52, "percent_on_the_guest": 2}}}}, "DD-RSH-CAM": {"moments_and_shares": "Hirshfeld's and Voronoi's, in our DFT code", "nearest_atoms_of_the_replaced_atom_Å": {"Al": [2.65, 2.65], "Ga": [2.66, 2.66]}, "by_charge": {"+2": {"is_settled": false, "nearest_atoms_Å": {"Al": [1.88, 1.9], "Sb": [3.61, 3.62]}, "guest_off_its_site_Å": 1.13, "largest_move_of_a_host_atom_Å": 0.59, "the_cell's_moment_μB": 0, "highest_filled_orbital": {"eV": -0.35, "percent_on_the_guest": 0}, "lowest_empty_orbital": {"eV": 1.12, "percent_on_the_guest": 7}}, "0": {"is_settled": false, "nearest_atoms_Å": {"Al": [1.87, 1.87], "Ga": [3.34, 3.38]}, "guest_off_its_site_Å": 1.42, "largest_move_of_a_host_atom_Å": 0.58, "the_cell's_moment_μB": 0, "highest_filled_orbital": {"eV": -0.28, "percent_on_the_guest": 0}, "lowest_empty_orbital": {"eV": 1.24, "percent_on_the_guest": 1}}, "-2": {"is_settled": false, "nearest_atoms_Å": {"Al": [1.78, 1.89], "Ga": [3.21, 3.25]}, "guest_off_its_site_Å": 1.39, "largest_move_of_a_host_atom_Å": 1.43, "the_cell's_moment_μB": 0, "highest_filled_orbital": {"eV": 0.28, "percent_on_the_guest": 1}, "lowest_empty_orbital": {"eV": 1.53, "percent_on_the_guest": 2}}}}}, "structure": {"host": {"relaxed_in": "r²SCAN+rVV10", "relaxed_by": "our DFT code", "cell": {"a": 4.338, "c": 6.129}, "sites": [["Ga", "1a", 0, 0, 0], ["Al", "1c", 0.5, 0.5, 0.5], ["Sb", "2g", 0, 0.5, 0.2487]], "starting_structure": "an ordered model of a disordered alloy, made by putting other elements into a structure from the Materials Project or the Crystallography Open Database and relaxing it with the learned potential PET-OMat"}, "defect_in_r²SCAN+rVV10": {"supercell_vectors_Å": [[-4.338, -8.677, -6.129], [4.338, -8.677, 6.129], [-8.677, 4.338, 6.129]], "the_16_nearest_atoms_from_the_guest_by_charge_Å": {"+2, not settled": [["Al", -1.82, -0.01, 0.53], ["Al", 1.84, -0.02, 0.52], ["Sb", 2.13, 2.2, 1.94], ["Sb", -2.1, -2.2, 1.97], ["Sb", -2.12, 2.18, 2.0], ["Sb", 2.12, -2.23, 1.94], ["Ga", 0.03, 2.6, -3.03], ["Ga", 0.0, -2.67, -3.06], ["Ga", 0.02, 2.2, 3.54], ["Sb", -4.02, -0.03, -1.12], ["Ga", 0.01, -2.23, 3.54], ["Sb", 4.06, -0.03, -1.11], ["Sb", 0.04, 4.37, -1.12], ["Sb", -0.07, -4.41, -1.12], ["Al", -2.12, 4.32, 0.45], ["Al", 2.17, -4.34, 0.34]], "0, not settled": [["Al", 1.86, -0.01, 0.26], ["Al", -1.86, -0.01, 0.3], ["Ga", 0.05, 1.57, -2.94], ["Ga", 0.03, -1.65, -2.94], ["Sb", 2.15, 2.21, 1.7], ["Sb", -2.12, -2.22, 1.72], ["Sb", -2.14, 2.19, 1.74], ["Sb", 2.16, -2.24, 1.68], ["Ga", 0.01, 2.2, 3.27], ["Ga", 0.04, -2.23, 3.26], ["Sb", -4.05, -0.02, -1.37], ["Sb", 0.09, 4.04, -1.49], ["Sb", 4.08, -0.03, -1.38], ["Sb", -0.01, -4.1, -1.48], ["Sb", 0.02, -0.03, 4.74], ["Al", -2.03, 4.3, 0.12]], "-2, not settled": [["Al", -1.7, 0.02, 0.54], ["Al", 1.74, 0.02, -0.76], ["Ga", 0.91, -1.92, -2.38], ["Ga", 0.96, 1.96, -2.39], ["Sb", -1.65, 2.26, 1.91], ["Sb", -1.71, -2.23, 1.92], ["Sb", 2.55, 2.03, 1.53], ["Sb", 2.56, -2.02, 1.55], ["Sb", -3.69, 0.01, -1.25], ["Ga", 0.58, -2.17, 3.3], ["Ga", 0.61, 2.22, 3.3], ["Sb", 0.53, -4.39, -1.27], ["Sb", 0.6, 4.41, -1.27], ["Al", -1.57, 4.36, 0.27], ["Al", -1.66, -4.34, 0.27], ["Sb", 4.57, 0.03, -1.27]]}}}, "notes": {"on all the methods": ["Charges from +2 to −4 were calculated, in a supercell of 48 atoms whose images lie 11.5 Å apart. There, at one mean-value k-point, away from Γ, VASP relaxed 103 defect structures with PBEsol, and then, with r²SCAN+rVV10, the best at each charge that the defect held. A relaxation stops, often at its first step in the second functional, once it is predicted to gain under 4 meV more in the first or 8 meV in the second (16 after its first step), and that gain is counted. One that runs out of steps may have up to 50 meV left. The size correction (after Kumagai and Oba) uses a static permittivity of 13.6. Of the structures in PBEsol, 60 began from random distortions, at charges of +2, +1, 0, −1 and −2, and five of these came to no usable end. Where PBEsol left other forms near the best there, the lowest few were relaxed in r²SCAN+rVV10 too. Last, twelve in PBEsol began from the best structure of a nearby charge. That stage found no clearly lower state that is counted. Since the first supercell's size can decide between close structures, three more of them, at charges of +1 and 0, were relaxed in r²SCAN+rVV10 in a larger one too. No clearly lower state came of that.", "Only the nearest neighbours are listed, so longer bonds may be left out.", "Every value leaves out spin–orbit coupling, which in r²SCAN+rVV10 narrows the host's gap by 0.21 eV (28%).", "The host was relaxed with its symmetry kept. On a coarser k-mesh that both codes took, VASP's gap with the supercell's PAW files differs from our DFT code's in HSE06 by +0.032 eV (+2.9%), and in DD-RSH-CAM by +0.132 eV (+11.2%). The conduction-band bottom is set by our DFT code's gap, so depths below it from VASP's cells would change by as much against VASP's own.", "DD-RSH-CAM's share of exact exchange comes from the electronic permittivity in r²SCAN, and wasn't made self-consistent. Fitted to the screening in the random-phase approximation on r²SCAN's bands, its inverse range is 1.15 Å⁻¹.", "The search can still miss a lower structure. In 91 settled defects of a random sample, twelve further random starting structures at each charge that they held lowered the least energy at some Fermi level by over 0.1 eV in 11, in r²SCAN's first supercell. The median of those falls was 0.4 eV (17% of the gap), and the largest 1.9 eV. Counting unstable charges too, 27 of 424 states fell by over 0.1 eV. This record's values include no such further random structures.", "To scale any error here, 0.1 eV is 9.1% of this crystal's gap in HSE06. The tests and other runs of ours that the methods' notes cite mostly used earlier builds of the programs."], "on r²SCAN+rVV10": ["Aligned by the mean electrostatic potential, HSE06's valence-band top lies 0.23 eV below r²SCAN+rVV10's, and its conduction-band bottom 0.13 eV above r²SCAN+rVV10's, whose gap is 0.73 eV with the supercell's settings. Unless it is said below, a deep level stays put while those edges move, so its depth changes by that edge's shift.", "With r²SCAN+rVV10, VASP also relaxed the states that are stable or nearly so in a larger supercell, of 96 atoms whose images lie 15.0 Å apart, and corrected them likewise. That changed their energies by +0.14 eV at +2, +0.14 eV at +1, +0.12 eV at 0, −0.06 eV at −1 and −0.14 eV at −2. In that cell they and the perfect crystal were last relaxed with four k-points in place of one, which by itself changed their energies by up to 0.08 eV. The results include those changes, while the structures and the relaxation that follows a capture are the first cell's. Any other charge takes the change of the nearest one that was repeated. Counting from the valence-band top, the first cell alone gave (+2/0) at 0.27 eV; (0/−2) at 0.84 eV. Not all of that is settled. A still larger cell might move (0/−2) and the formation energy by up to as much again, either way.", "The level (+2/0) takes more than one electron at once, but there the charge +1 lies 0.07 eV higher, so near that a negative U isn't shown.", "At a charge of +2, it has 2 Al at 1.90 Å, where Sb had 2 Ga at 2.65 Å and 2 Al at 2.66 Å (of which 2 Ga are now 4.00 to 4.06 Å away), and lies 1.1 Å off the site. At a charge of 0, it has 2 Al at 1.88 Å, where Sb had 2 Ga at 2.65 Å and 2 Al at 2.66 Å (of which 2 Ga are now 3.33 to 3.38 Å away), and lies 1.4 Å off the site. At a charge of −2, it has 2 Al at 1.79 to 1.90 Å, where Sb had 2 Ga at 2.65 Å and 2 Al at 2.66 Å (of which 2 Ga are now 3.19 to 3.24 Å away), and lies 1.4 Å off the site, and one Al atom has moved 1.4 Å towards the defect's site.", "These energies put the crystal 4 meV per atom above its competing phases of other formulas, which is within the functional's error, so it is taken as level with them, which narrows the chemical potentials' range or fixes them.", "The following capture's numbers are only for information, and aren't settled, since the energy of one of its two charges isn't. At a charge of −2 the defect can capture a hole from the valence-band top, which frees 0.57 eV. Its luminescence isn't settled, since with the atoms held the charge of −1 came out below its relaxed state, so these numbers are only for information. The relaxation is −0.13 eV within the cell, and −0.12 eV with the correction for its size, which would put the emission's peak at 0.69 eV. This capture is at the level (−1/−2), 0.57 eV above the valence-band top and 0.52 eV below the conduction-band bottom. That isn't among the levels above, since the state at a charge of −1 misses being stable by 0.14 eV where it comes nearest. In that state, with one unpaired electron and 67% of the atoms' spin on two Ga and two Sb, it has 2 Al at 1.88 Å, where Sb had 2 Ga at 2.65 Å and 2 Al at 2.66 Å (of which 2 Ga are now 3.26 Å away), and lies 1.5 Å off the site.", "That near the valence-band top, and at so high a charge, (+2/0) may not lie in the gap at all, given the error of the correction for the cell's size.", "At a charge of −1 the search missed a lower structure, that of the next charge, so its energy and levels aren't settled. That charge may be the lowest in mid-gap, so the energy there isn't settled.", "These numbers aren't settled, and are only for information. The charges that came out stable are +2, 0 and −2. With the Fermi level at the valence-band top, the formation energy came out at 3.80 eV at a charge of −1. Counted from the valence-band top, the runs put the level (0/−2) at 0.71 eV. In mid-gap the formation energy came out at 2.94 eV.", "With the Fermi level at the valence-band top, the formation energy is 8.27 eV at a charge of −4. By these runs that charge is never stable, and in a larger cell the defect may not keep it.", "F₂ is taken as no richer than at 1000 K and 1 bar, and all else is at 0 K.", "At a charge of −3, where it isn't stable, the last carriers may be the band's own, which only so small a cell holds near the defect. The size correction reaches 1.5 eV in the first supercell, so the energy at a charge of −3 is less sure.", "The chemical potentials rest on energies at 0 K in r²SCAN+rVV10, by our DFT code, of the elements, the host and any competing phases, each relaxed within its symmetry and searched for lower magnetic states in small cells. Those phases were picked from lists of known and predicted crystals by earlier calculations and learned potentials' estimates, so one may have been missed. Unmeasured cells that seem to be only the host with a little of the guest weren't counted."], "on HSE06": ["Our DFT code then relaxed the perfect cell and seven of the defect's structures in HSE06, on the same lattice but without dispersion forces. The perfect cell's atoms moved by up to 0.01 Å, which gained 0.00 eV, and the defect's structures were given the same moves beforehand. The valence-band top and the gap of 1.09 eV are HSE06's by our DFT code for the crystal's own cell, whose atoms were relaxed likewise, but on a k-mesh and with its symmetry kept. That hardly changed the gap.", "The study in r²SCAN has these doubts. At a charge of −1 the search missed a lower structure, that of the next charge, so its energy and levels aren't settled. That charge may be the lowest in mid-gap, so the energy there isn't settled. The hybrid started only from its structures, so a level beside a charge of −1 isn't settled here either.", "At each structure's end our DFT code searched for a lower electronic state, with the net spin free. The atoms were held in that search, so it can miss a state that is lower only once they have moved. For the states that count it found none more than 0.03 eV lower.", "With r²SCAN+rVV10, VASP also relaxed the states that are stable or nearly so in a larger supercell, of 96 atoms whose images lie 15.0 Å apart, and corrected them likewise. That changed their energies by +0.14 eV at +2, +0.14 eV at +1, +0.12 eV at 0, −0.06 eV at −1 and −0.14 eV at −2. In that cell they and the perfect crystal were last relaxed with four k-points in place of one, which by itself changed their energies by up to 0.08 eV. HSE06 wasn't run in that cell, and its energies at those charges are given the same changes. A still larger cell might move a level by up to as much again, either way. Any other charge takes the change of the nearest one that was repeated.", "As the Fermi level rises through the gap, the defect's charge seems to go from +2 to 0, then −2. (+2/0) lies 0.33 eV above the valence-band top and 0.76 eV below the conduction-band bottom. It takes more than one electron at once, but there the charge +1 lies 0.10 eV higher, so near that a negative U isn't shown. (0/−2) isn't settled, and came out 0.71 eV above the valence-band top and 0.38 eV below the conduction-band bottom. It takes more than one electron at once (negative U), and there the charge −1 lies 0.15 eV higher.", "Counting from the valence-band top, the study from r²SCAN+rVV10's energies, in the same gap, has (+2/0) at 0.26 eV; (0/−2) at 0.71 eV. Not all of that study's levels are settled.", "At a charge of +2, it has 2 Al at 1.90 Å, where Sb had 2 Ga at 2.65 Å and 2 Al at 2.66 Å (of which 2 Ga are now 4.00 to 4.06 Å away), and lies 1.1 Å off the site. At a charge of 0, it has 2 Al at 1.88 Å, where Sb had 2 Ga at 2.65 Å and 2 Al at 2.66 Å (of which 2 Ga are now 3.36 to 3.40 Å away), and lies 1.4 Å off the site. At a charge of −2, it has 2 Al at 1.78 to 1.90 Å, where Sb had 2 Ga at 2.65 Å and 2 Al at 2.66 Å (of which 2 Ga are now 3.21 to 3.25 Å away), and lies 1.4 Å off the site, and one Al atom has moved 1.4 Å towards the defect's site.", "The defect's own relaxation in HSE06 gained 0.00 eV at +2, 0.04 eV at +1, 0.01 eV at 0, 0.01 eV at −1, 0.01 eV at −2, 0.01 eV at −3 and 0.01 eV at −4.", "The following capture's numbers are only for information, and aren't settled, since one of its two states isn't counted as stable. At a charge of −2 the defect can capture a hole from the valence-band top, which frees 0.55 eV. The atoms then move, by 13.0 amu^½ Å in mass-weighted distance, and give 0.01 eV to phonons, so the emission peaks at 0.54 eV. They relax too little within the cell for the phonons' energy to be told from noise, but by a classical estimate the band is 0.05 eV wide at half its height at 300 K. The two states' parabolas cross 7.4 eV up, which is the classical barrier to capture without light. Any error in HSE06's gap passes into these energies. This capture is at the level (−1/−2), 0.55 eV above the valence-band top and 0.54 eV below the conduction-band bottom. That isn't among the levels above, since the state at a charge of −1 misses being stable by 0.15 eV where it comes nearest. In that state, with one unpaired electron and 57% of the atoms' spin on two Ga and two Sb, it has 2 Al at 1.87 Å, where Sb had 2 Ga at 2.65 Å and 2 Al at 2.66 Å (of which 2 Ga are now 3.28 Å away), and lies 1.5 Å off the site."], "on DD-RSH-CAM": ["Our DFT code then relaxed the perfect cell and seven of the defect's structures in DD-RSH-CAM, on the same lattice but without dispersion forces. The perfect cell's atoms moved by up to 0.02 Å, which gained 0.02 eV, and the defect's structures were given the same moves beforehand. The valence-band top and the gap of 1.16 eV are DD-RSH-CAM's by our DFT code for the crystal's own cell, whose atoms were relaxed likewise, but on a k-mesh and with its symmetry kept. That narrowed the gap by 0.01 eV. DD-RSH-CAM's share of exact exchange falls from 100% at short range to 8% at long range, which is the inverse of the crystal's electronic permittivity, and is half way between at 0.4 Å.", "The study in r²SCAN has these doubts. At a charge of −1 the search missed a lower structure, that of the next charge, so its energy and levels aren't settled. That charge may be the lowest in mid-gap, so the energy there isn't settled. The hybrid started only from its structures, so a level beside a charge of −1 isn't settled here either.", "At each structure's end our DFT code searched for a lower electronic state, with the net spin free. The atoms were held in that search, so it can miss a state that is lower only once they have moved. For the states that count it found none more than 0.03 eV lower.", "With r²SCAN+rVV10, VASP also relaxed the states that are stable or nearly so in a larger supercell, of 96 atoms whose images lie 15.0 Å apart, and corrected them likewise. That changed their energies by +0.14 eV at +2, +0.14 eV at +1, +0.12 eV at 0, −0.06 eV at −1 and −0.14 eV at −2. In that cell they and the perfect crystal were last relaxed with four k-points in place of one, which by itself changed their energies by up to 0.08 eV. DD-RSH-CAM wasn't run in that cell, and its energies at those charges are given the same changes. A still larger cell might move a level by up to as much again, either way. Any other charge takes the change of the nearest one that was repeated.", "As the Fermi level rises through the gap, the defect's charge seems to go from +2 to 0, then −2. (+2/0) lies 0.24 eV above the valence-band top and 0.92 eV below the conduction-band bottom. It takes more than one electron at once (negative U), and there the charge +1 lies 0.13 eV higher. (0/−2) isn't settled, and came out 0.72 eV above the valence-band top and 0.44 eV below the conduction-band bottom. It takes more than one electron at once (negative U), and there the charge −1 lies 0.18 eV higher.", "Counting from the valence-band top, the study from r²SCAN+rVV10's energies, in HSE06's gap of 1.1 eV, has (+2/0) at 0.26 eV; (0/−2) at 0.71 eV. That puts (+2/0) 0.83 eV and (0/−2) 0.38 eV below HSE06's conduction-band bottom. Not all of that study's levels are settled.", "At a charge of +2, it has 2 Al at 1.89 Å, where Sb had 2 Al at 2.65 Å and 2 Ga at 2.66 Å (of which 2 Ga are now 3.97 to 4.04 Å away), and lies 1.1 Å off the site. At a charge of 0, it has 2 Al at 1.87 Å, where Sb had 2 Al at 2.65 Å and 2 Ga at 2.66 Å (of which 2 Ga are now 3.34 to 3.38 Å away), and lies 1.4 Å off the site. At a charge of −2, it has 2 Al at 1.78 to 1.89 Å, where Sb had 2 Al at 2.65 Å and 2 Ga at 2.66 Å (of which 2 Ga are now 3.21 to 3.25 Å away), and lies 1.4 Å off the site, and one Al atom has moved 1.4 Å towards the defect's site.", "The defect's own relaxation in DD-RSH-CAM gained 0.01 eV at +2, 0.04 eV at +1, 0.01 eV at 0, 0.02 eV at −1, 0.02 eV at −2, 0.02 eV at −3 and 0.03 eV at −4.", "The following capture's numbers are only for information, and aren't settled, since one of its two states isn't counted as stable. At a charge of −1 the defect can capture an electron from the conduction-band bottom, which frees 0.62 eV. The atoms then move, by 13.1 amu^½ Å in mass-weighted distance, and give 0.88 eV to phonons, which is more than that, so it gives off no light. Of that relaxation, 0.05 eV is the correction for the cell's size, mostly for the ions' polarisation beyond it. The motion and its forces are only those within the cell. By the forces that set off that motion, the phonons' mean energy is 11 meV, and so the Huang–Rhys factor is 81. The two states' parabolas cross 0.02 eV up, which is the classical barrier to capture without light. Any error in DD-RSH-CAM's gap passes into these energies. This capture is at the level (−1/−2), 0.54 eV above the valence-band top and 0.62 eV below the conduction-band bottom. That isn't among the levels above, since the state at a charge of −1 misses being stable by 0.18 eV where it comes nearest. In that state, with one unpaired electron and 57% of the atoms' spin on two Ga and two Sb, it has 2 Al at 1.86 Å, where Sb had 2 Al at 2.65 Å and 2 Ga at 2.66 Å (of which 2 Ga are now 3.26 Å away), and lies 1.5 Å off the site.", "That near the valence-band top, and at so high a charge, (+2/0) may not lie in the gap at all, given the error of the correction for the cell's size."]}, "run_times": ["HSE06 single point, with a search for lower states, in our DFT code, 2 runs (48 atoms): 342 to 675 s each on 8 vCPUs (AMD EPYC, Intel Xeon).", "HSE06 relaxation, with a search for lower states, in our DFT code, 8 runs (48 atoms): 204 to 1,709 s each on 8 vCPUs (AMD EPYC, Intel Xeon).", "HSE06 band edges of the host in our DFT code, 2 runs (4 atoms): 16 to 17 s each on 16 vCPUs (Intel Xeon).", "HSE06 relaxation of the host's own cell in our DFT code (4 atoms): 20 s on 8 vCPUs (Intel Xeon).", "DD-RSH-CAM single point, with a search for lower states, in our DFT code, 2 runs (48 atoms): 217 to 378 s each on 8 vCPUs (AMD EPYC).", "DD-RSH-CAM relaxation, with a search for lower states, in our DFT code, 8 runs (48 atoms): 272 to 1,741 s each on 8 vCPUs (AMD EPYC, Intel Xeon).", "DD-RSH-CAM band edges of the host in our DFT code, 2 runs (4 atoms): 25 to 26 s each on 16 vCPUs (Intel Xeon).", "DD-RSH-CAM relaxation of the host's own cell in our DFT code (4 atoms): 11 s on 8 vCPUs (AMD EPYC).", "HSE06 single point of a reference in our DFT code, 2 runs (2 atoms): 5 to 36 s each on 8 vCPUs (AMD EPYC).", "r²SCAN+rVV10 single point, with a search for lower states, in our DFT code, 4 runs (48 atoms): 56 to 86 s each on 8 vCPUs (AMD EPYC, Intel Xeon).", "r²SCAN+rVV10 single point of a reference in our DFT code, 2 runs (2 atoms): 4 to 14 s each on 8 vCPUs (AMD EPYC, Intel Xeon).", "G₀W₀ of the host in our DFT code (4 atoms): 17 s on 16 vCPUs (AMD EPYC).", "G₀W₀ of a doped supercell in our DFT code, 2 runs (48 atoms): 80 to 82 s each on 16 vCPUs (AMD EPYC)."]}